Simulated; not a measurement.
{"what": "the N 1s, O 1s and Hf 4f XPS lines at a defect", "defect": "a vacancy of Ti", "place": "in the electrode's outer plane at interface 1", "stack": "amorphous HfO₂ and amorphous SiO₂ between TiN(001) electrodes with 1.7 more O per nm²", "series": ["XPS lines: The electrode's outermost Ti site at interface 1, in a stack of amorphous HfO₂ and amorphous SiO₂ between TiN(001) electrodes with 1.7 more O per nm², by what takes it"], "model": "The clean cell has 311 atoms and an area of 116 Å², with sides of 10.8 and 10.8 Å. It repeats the electrode and the oxide with no vacuum, so it's a shorted capacitor with two interfaces, whose outer planes of metal are 23.0 Å apart. The amorphous HfO₂ lies at interface 1 and reaches 12.2 Å from it, and the amorphous SiO₂ at interface 2. The electrode is 5 atomic planes of rock-salt TiN(001). It has r²SCAN's lattice. The oxide has 2 O atoms beyond its formula for each interface. So thin a glass lies partly in layers along the electrodes. The clean stack has fields of its own, which a charged defect feels: its bands fall towards the boundary between the oxides from both sides, by about 1.2 eV through the SiO₂. The learned potential PET-MAD melted the oxide and cooled it over 19 ps to its bulk's density, with springs that kept the electrode whole, the silica fully bonded and the layers from mixing. r²SCAN took the lowest of 3 such stacks, tried 56 local disturbances on it (none of the last round lowered it by over 0.06 eV), and relaxed its atoms and period. It is one model, and a real interface has many structures. A barrier comes from a straight line through the oxide's inner potentials, extended towards the metal, though in a glass they can bend. ", "method": "XPS binding energies by ΔSCF in VASP 6.6.1, with plane waves to 420 eV and PAW potentials, in the meta-GGA r²SCAN, the meta-GGA LAK and the GGA PBEsol, each self-consistent. A binding energy is the total energy with one core electron taken from one atom, less the ground state's, with the atoms held. The valence electrons relax about the hole. The hole is spherical and has no spin, and the other core electrons are frozen, so there are no multiplets, spin–orbit splittings, satellites or widths. The structures were relaxed beforehand in our DFT code's r²SCAN. The runs have the one k-point (¼, ¼, 0), 0.2 eV of Gaussian smearing and no spin. The electron goes to the Fermi level, so the cell stays neutral. The hole's periodic images are removed by this study's own model of a Gaussian charge between grounded plates, with the oxide's calculated optical permittivity. The metal's electrons screen the hole, partly on its own atom, whose gain is counted in the bands within about 1 eV of the Fermi level. Holes are made only in the metal and within about 5.5 Å of it, since in so small a cell a further one and its images can pull the oxide's conduction band down to the Fermi level. The defect has the lowest form that a search found near its site, from starts that were built by rule or proposed by learned potentials. It's named as it was built, and its bonds show what it became. Only a few of the added and near atoms have a hole. Most near ones were picked for a bond to an added atom or for the largest change of their potential in our DFT code, so they aren't typical. The Fermi level sets its charge. Its own images are removed by that model too, with the static permittivity and a charge that is fitted to the far atoms' levels. The PAW files are Hf_sv_GW, N, O, Si_GW and Ti_sv. Where mixing didn't settle, a run went on by direct minimisation, and any error from FEXCP is that first try's.", "known_errors": "Against measurements, this study's HSE06 values (r²SCAN's at metals) were off on average by 0.32 eV (28.4%) in 55 shifts of atoms at interfaces or defects (with the right sign in 50 of the 51 of 0.3 eV or more), 0.33 eV (12.1%) in 16 shifts between layers (with the right sign in 16 of the 16 of 0.3 eV or more) and 0.42 eV (42% of a typical shift of 1 eV) in 38 lines counted from another element's or from a metal's Fermi level. Our marks are 25% with nine right signs in ten for each of the first two groups, and 0.5 eV for the third. By those, the first misses. Without GeO₂'s values, whose miss led us to change Ge's PAW file, the first group was 0.29 eV (26.6%) off, and the first misses. 49 more measured values have no calculated one. A measured peak's assignment to a bonding is itself often inferred, and some were measured on another shell, as Ga's and Ge's 3d. Of the shifts in the first two groups, O's 12 were 0.50 eV (32.1%) off. As a test of the frozen core, HSE06's shifts between gas molecules were set against all-electron ΔSCF in PySCF: N 1s was, on average over 5 shifts, 0.07 eV (2%) off; O 1s was, on average over 15 shifts, 0.02 eV (1%) off; Hf 4f was, on average over 3 shifts, 0.29 eV (21%) too large. The oxide's binding energies include this model's interface dipole, and are probably too high: against 18 measurements, such stacks' barriers for electrons in our DFT code's HSE06 were 0.8 eV off on average (25%) with oxidised interfaces and 1.3 eV (42%) with stoichiometric ones, mostly too low. In r²SCAN, in two stacks on Ru, a 4 × 4 mesh of k-points lowered the metal's line by 0.12 to 0.13 eV, which can be most of a metal atom's shift, and six of the oxide's by up to 0.06 eV (6% of a shift of 1 eV). In four stacks, twice the area moved eight of the oxide's lines by −0.07 to +0.12 eV. It raised most those whose hole draws part of an electron into the oxide, as happens where the barrier is low. ", "notes": ["The clean stack has fields of its own, which a charged defect feels: its bands fall towards the boundary between the oxides from both sides, by about 1.2 eV through the SiO₂. ", "No value is given where the hole and its periodic images pull an empty level of the oxide down to the Fermi level, and so draw electrons from the metal, which sudden photoemission need not do. That is so in r²SCAN, LAK and PBEsol for Hf132 in the clean stack, Hf195 in the clean stack, Hf230 in the clean stack and Hf230 with the defect."], "conventions": "A shift is positive where the binding energy is higher, and counts from a layer's mean line in the clean stack: N 1s from that of the electrode and O 1s and Hf 4f from that of the amorphous HfO₂. A mean line is that of the layer's regular inner atoms, with their mean initial state and the mean screening of up to three of them. In the oxide they are those 3 to 5.5 Å from the metal, which screens them more than it would a thick film, and so unevenly that this zero is uncertain by a few tenths of an eV. A shift's initial-state part is that of the core's Kohn–Sham level in the ground state, and its final-state part is the rest, which comes from how the hole is screened. Each binding energy is calculated as a difference from the same line in a gas, and put on an absolute scale by the measured N 1s at 405.56 eV in NH₃ (as given in Huang, J. Chem. Theory Comput., 20, 7990, 2024) and O 1s at 539.9 eV in H₂O (as given in Huang, J. Chem. Theory Comput., 20, 7990, 2024). A shift uses no measured value. Bader charges are our DFT code's, in r²SCAN, without the hole. Atoms keep their numbers in the clean stack. A depth counts from the plane that divides two layers, which an interface's own atoms can lie on either side of. Added atoms follow the last. A change is an atom's binding energy with the defect, less its own in the clean stack. Places in Å count from the defect's centre, with z across the layers.", "mean_lines_of_the_clean_stack": [{"line": "N 1s", "layer": "electrode", "inner_atoms": 13, "of_which_a_hole_counts_in_the_mean": 1, "shift_eV": "the zero", "N 1s binding energy from the Fermi level, eV": {"r²SCAN": 397.18, "LAK": 397.12, "PBEsol": 397.4}, "standard_deviation_of_their_initial_state_shifts_in_PBEsol_eV": 0.04}, {"line": "Hf 4f", "layer": "amorphous HfO₂", "inner_atoms": 5, "of_which_a_hole_counts_in_the_mean": 0, "shift_eV": "the zero", "standard_deviation_of_their_initial_state_shifts_in_PBEsol_eV": 0.24}, {"line": "O 1s", "layer": "amorphous HfO₂", "inner_atoms": 14, "of_which_a_hole_counts_in_the_mean": 3, "shift_eV": "the zero", "O 1s binding energy from the Fermi level, eV": {"r²SCAN": 531.36, "LAK": 531.4, "PBEsol": 531.33}, "standard_deviation_of_their_initial_state_shifts_in_PBEsol_eV": 0.29, "part of the line that is screening by the other layers, in the continuum model, eV": -0.28}, {"line": "O 1s", "layer": "amorphous SiO₂", "inner_atoms": 12, "of_which_a_hole_counts_in_the_mean": 3, "shift_eV": {"r²SCAN": 1.3, "LAK": 1.36, "PBEsol": 1.25}, "O 1s binding energy from the Fermi level, eV": {"r²SCAN": 532.67, "LAK": 532.76, "PBEsol": 532.59}, "standard_deviation_of_their_initial_state_shifts_in_PBEsol_eV": 0.3, "part of the line that is screening by the other layers, in the continuum model, eV": -0.7}], "the_same_atoms_in_the_clean_stack": [{"atom": "N113", "place": "in the electrode's outer plane at interface 1", "bonds_angstrom": {"Ti118": 2.086, "Ti125": 2.13, "Ti124": 2.147, "Ti117": 2.15, "Ti95": 2.215, "Hf205": 2.328}, "bader_charge": -1.83, "N 1s shift, eV": {"r²SCAN": -0.04, "LAK": -0.04, "PBEsol": -0.03}, "parts_of_PBEsol's_shift_eV": {"initial_state": -0.07, "final_state": 0.04}, "N 1s binding energy from the Fermi level, eV": {"r²SCAN": 397.14, "LAK": 397.07, "PBEsol": 397.36}}, {"atom": "O214", "place": "2.0 Å into the amorphous HfO₂ from the electrode's outer plane at interface 1", "bonds_angstrom": {"Ti118": 2.047, "Hf205": 2.056, "Hf174": 2.076}, "bond_angles_degrees": [96, 102, 161], "bader_charge": -1.32, "O 1s shift, eV": {"r²SCAN": -0.88, "LAK": -0.89, "PBEsol": -0.81}, "parts_of_PBEsol's_shift_eV": {"initial_state": -0.42, "final_state": -0.39}, "O 1s binding energy from the Fermi level, eV": {"r²SCAN": 530.48, "LAK": 530.51, "PBEsol": 530.52}, "its_gain_of_electrons_with_the_hole_in_r²SCAN": -0.01}, {"atom": "Hf230", "place": "5.3 Å into the amorphous HfO₂ from the electrode's outer plane at interface 1", "bonds_angstrom": {"O208": 1.909, "O164": 2.017, "O162": 2.089, "O288": 2.09, "O209": 2.103, "O184": 2.412}, "bader_charge": 2.69}], "with_the_defect": [{"place": "in the electrode's outer plane at interface 1", "new_bonds_angstrom": {"O214–Hf230": 2.45}, "atoms_with_a_hole": [{"atom": "N113", "which": "2.1 Å from the defect's centre", "place": "in the electrode's outer plane at interface 1", "bonds_angstrom": {"Ti125": 2.041, "Ti117": 2.089, "Ti124": 2.161, "Ti95": 2.201, "Hf205": 2.303}, "bader_charge": -1.72, "N 1s shift, eV": {"r²SCAN": -0.63, "LAK": -0.64, "PBEsol": -0.62}, "parts_of_PBEsol's_shift_eV": {"initial_state": -0.61, "final_state": -0.01}, "N 1s binding energy from the Fermi level, eV": {"r²SCAN": 396.55, "LAK": 396.48, "PBEsol": 396.78}, "change_eV": {"r²SCAN": -0.59, "LAK": -0.6, "PBEsol": -0.59}, "parts_of_PBEsol's_change_eV": {"initial_state": -0.54, "final_state": -0.05}}, {"atom": "O214", "which": "2.7 Å from the defect's centre", "place": "2.6 Å into the amorphous HfO₂ from the electrode's outer plane at interface 1", "bonds_angstrom": {"Hf174": 1.983, "Hf205": 2.01, "Hf230": 2.454}, "bond_angles_degrees": [99, 100, 161], "bader_charge": -1.31, "O 1s shift, eV": {"r²SCAN": -0.94, "LAK": -0.94, "PBEsol": -0.88}, "parts_of_PBEsol's_shift_eV": {"initial_state": -0.78, "final_state": -0.1}, "O 1s binding energy from the Fermi level, eV": {"r²SCAN": 530.42, "LAK": 530.47, "PBEsol": 530.45}, "its_gain_of_electrons_with_the_hole_in_r²SCAN": 0.0, "change_eV": {"r²SCAN": -0.06, "LAK": -0.04, "PBEsol": -0.07}, "parts_of_PBEsol's_change_eV": {"initial_state": -0.36, "final_state": 0.29}}, {"atom": "Hf230", "which": "5.1 Å from the defect's centre", "place": "5.1 Å into the amorphous HfO₂ from the electrode's outer plane at interface 1", "bonds_angstrom": {"O208": 1.913, "O164": 2.029, "O162": 2.095, "O288": 2.175, "O209": 2.221, "O214": 2.454, "O184": 2.565}, "bader_charge": 2.68}], "near_atoms_angstrom": {"N113": [0.38, -2.05, 0.2], "N84": [-0.01, 0.08, -2.15], "N107": [2.18, 0.5, -0.05], "N108": [-0.41, 2.2, 0.08], "N114": [-2.24, -0.37, -0.1], "O214": [-0.25, -0.03, 2.66], "Ti117": [2.38, -1.46, 0.04], "Ti95": [0.39, -1.93, -2.0], "Ti125": [-1.63, -2.3, 0.0], "Ti96": [-2.01, -0.32, -2.08], "Ti87": [1.99, 0.48, -2.07], "Ti88": [-0.42, 2.11, -2.02], "Hf174": [-0.4, 1.9, 2.23], "Ti119": [-2.41, 1.73, -0.05], "Ti110": [1.68, 2.53, 0.02], "Hf205": [0.15, -1.99, 2.49], "O181": [1.62, 2.3, 2.07], "Hf230": [-0.67, 0.05, 5.08]}, "PBEsol's initial-state changes of the near atoms' lines, with no hole, eV": {"N113 1s": -0.54, "N84 1s": -0.59, "N107 1s": -0.49, "N108 1s": -0.58, "N114 1s": -0.5, "O214 1s": -0.36, "Ti117 2p": 0.07, "Ti95 2p": 0.11, "Ti125 2p": 0.09, "Ti96 2p": -0.06, "Ti87 2p": -0.02, "Ti88 2p": 0.06, "Hf174 4f": -0.29, "Ti119 2p": 0.01, "Ti110 2p": -0.06, "Hf205 4f": -0.19, "O181 1s": -0.07}}], "agreement_of_the_functionals_on_the_changes": {"margin": 0.1, "all methods": {"on_each_atom's_sign": {"agree": 1, "disagree": 0, "too_close_to_tell": 1}, "on_each_pair's_order": {"agree": 1, "disagree": 0}}, "LAK against r²SCAN": {"on_each_atom's_sign": {"agree": 1, "disagree": 0, "too_close_to_tell": 1}, "on_each_pair's_order": {"agree": 1, "disagree": 0}, "mean_difference": 0.005, "mean_absolute_difference_as_percent_of_the_mean_size": 4.6, "mean_absolute_difference_in_changes_between_atoms_as_percent_of_their_mean_size": 5.7}, "PBEsol against r²SCAN": {"on_each_atom's_sign": {"agree": 1, "disagree": 0, "too_close_to_tell": 1}, "on_each_pair's_order": {"agree": 1, "disagree": 0}, "mean_difference": -0.005, "mean_absolute_difference_as_percent_of_the_mean_size": 1.5, "mean_absolute_difference_in_changes_between_atoms_as_percent_of_their_mean_size": 1.9}}, "median minutes for one hole on 32 CPUs, with each functional starting from the last one's orbitals": {"PBEsol": 19.3, "r²SCAN": 11.9, "LAK": 12.9}, "run_times": ["single points of the ground state in VASP, in PBEsol, then r²SCAN, then LAK, 2 runs (310 to 311 atoms): 2,135 to 7,841 s each on 32 vCPUs (AMD EPYC, Intel Xeon).", "single points with a core hole in VASP, in PBEsol, then r²SCAN, then LAK, 15 runs (310 to 311 atoms): 1,941 to 17,104 s each on 32 vCPUs (AMD EPYC, Intel Xeon)."]}